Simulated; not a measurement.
{"material": "Ge/In₀.₆₂₅Al₀.₃₇₅P on Ge(110)", "family": "junctions between semiconductors of different families", "design": {"substrate": "Ge", "face": "110", "first": "Ge", "second": "In0.625Al0.375P"}, "junction": "Ge/In₀.₆₂₅Al₀.₃₇₅P on Ge(110)", "substrate": "Ge", "face": "110", "method": "VASP. Each layer is strained to the substrate's lattice and relaxed in r²SCAN+rVV10. Its band edges are HSE06's, plus the shift that spin–orbit coupling gives the valence edge in r²SCAN. A superlattice of the two, relaxed in r²SCAN, lines them up. An alloy's conduction edge is the centre of its lowest unfolded valley. Its valence edge comes from the centre of its cell's three top levels, split again by the standard three-band formula, with its parents' calculated splitting under this strain and the cell's own strength of spin–orbit coupling.", "check_against_measurements": {"summary": "Against 14 measured junctions between families, the barrier for holes missed by 0.38 eV on average and by up to 0.75. Ten have germanium or its tin alloy as one side, six of them from one laboratory, and all ten steps came out too large in size. Only two join a III–V to a II–VI, and both came out about 0.2 eV too small. The other two, with silicon and copper chloride, came out 0.6 eV too small, and silicon-rich layers were left out of these rules after that was seen. Ten were measured on (001), where the offset depends on the interface's make-up, and all were calculated on (110). Barriers for electrons missed by 0.34 on average, their changes were no better than predicting none, and the gaps weren't scored.", "properties": {"barrier for holes": {"bar": "missed, with values 0.38 eV off on average against a bar of 0.34, though its error in a change is 0.17 where predicting no change has 0.49", "least_change_taken_as_resolved": "0.65 eV"}}, "failed": {"barrier for electrons": "an error in a change of 0.34 eV, against a bar of 0.17 and 0.33 for predicting no change"}}, "limits": "The atoms are at rest and the interfaces abrupt. Each layer is taken as coherent and uniform, whether or not it could be grown so. This method's gaps are mostly too small, by up to about 0.3 eV in cubic III–V compounds, 0.5 in cubic II–VI ones and 0.9 in ZnO, so it can close a narrow gap that is really open. Real interfaces between families mix and dope each other, which is left out. Against the centre of the top levels in cells of 256 atoms, in r²SCAN without spin–orbit coupling, an alloy's valence edge was mostly within 0.04 eV, but up to 0.12 too low in alloys of very unlike anions, whose highest, partly localised level lay up to 0.18 above it. The small cell also mixes the valleys, so the conduction edge can lie 0.3 eV above the cell's lowest level, and is then uncertain by about 0.1.", "definition": "A barrier is the step in energy that a carrier meets in passing from the first layer into the second, as the mean of the superlattice's two interfaces. For electrons it is the second layer's conduction edge less the first's, and for holes the first layer's valence edge less the second's.", "barriers_eV": {"HSE06": {"electrons": 0.2, "holes": 1.077}, "HSE06 with spin–orbit coupling": {"electrons": 0.2, "holes": 1.159}}, "alignment_as_calculated": "of type I, with both carriers in the first layer, though its smaller barrier is near enough to zero for the method's error to change the type", "first_layer": {"material": "Ge", "cell": "four atoms", "unstrained_a_by_Vegards_law_A": 5.65, "mean_strain_in_plane_percent": 0.0, "strain_along_growth_axis_percent": -0.0, "mean_tensile_stress_in_plane_GPa": -0.1, "mean_bond_lengths_A": {"Ge–Ge": 2.447}, "band_gap_eV": {"HSE06": 0.812, "HSE06 with spin–orbit coupling": 0.716}, "HSE06_valleys_above_conduction_edge_eV": {"L": [-0.0, -0.0, 0.0, 0.0], "Γ": [0.09], "Δ": [0.24, 0.24, 0.24], "X": [0.44, 0.44, 0.44]}, "r2SCAN_splitting_of_top_two_valence_bands_eV": 0.0, "structure_before_relaxing": {"cell_A": [[3.995, 0.0, 0.0], [0.0, 5.65, 0.0], [0.0, 0.0, 3.995]], "symbols": ["Ge", "Ge", "Ge", "Ge"], "positions_A": [[0.0, 0.0, 0.999], [0.0, 1.412, 2.996], [1.998, 2.825, 2.996], [1.998, 4.238, 0.999]]}, "structure_after_relaxing": {"cell_A": [[3.995, 0.0, 0.0], [0.0, 5.65, 0.0], [0.0, 0.0, 3.995]], "symbols": ["Ge", "Ge", "Ge", "Ge"], "positions_A": [[0.0, 0.0, 0.999], [0.0, 1.412, 2.996], [1.998, 2.825, 2.996], [1.998, 4.238, 0.999]]}}, "second_layer": {"material": "In0.625Al0.375P", "cell": "one special quasirandom structure of 32 atoms", "unstrained_a_by_Vegards_law_A": 5.727, "mean_strain_in_plane_percent": -1.34, "strain_along_growth_axis_percent": 0.77, "mean_tensile_stress_in_plane_GPa": -1.9, "mean_bond_lengths_A": {"Al–P": 2.374, "In–P": 2.523}, "band_gap_eV": {"HSE06": 2.089, "HSE06 with spin–orbit coupling": 2.075}, "HSE06_valleys_above_conduction_edge_eV": {"X": [0.15, 0.15, 0.0], "Δ": [0.26, 0.26, 0.09], "Γ": [0.23], "L": [0.63, 0.62, 0.42, 0.42]}, "splitting_of_top_two_valence_bands_from_its_parents_under_this_strain_eV": 0.058, "small_cells_own_highest_level_above_the_valence_edge_eV": 0.038, "structure_before_relaxing": {"cell_A": [[7.99, 0.0, 0.0], [0.0, 11.3, 0.0], [0.0, 0.0, 8.165]], "symbols": ["In", "P", "In", "P", "In", "P", "In", "P", "In", "P", "In", "P", "Al", "P", "Al", "P", "In", "P", "In", "P", "Al", "P", "In", "P", "Al", "P", "In", "P", "Al", "P", "Al", "P"], "positions_A": [[0.0, 0.0, 1.021], [0.0, 1.412, 3.062], [1.998, 2.825, 3.062], [1.998, 4.238, 1.021], [0.0, 0.0, 5.103], [0.0, 1.412, 7.145], [1.998, 2.825, 7.145], [1.998, 4.238, 5.103], [0.0, 5.65, 1.021], [0.0, 7.062, 3.062], [1.998, 8.475, 3.062], [1.998, 9.888, 1.021], [0.0, 5.65, 5.103], [0.0, 7.062, 7.145], [1.998, 8.475, 7.145], [1.998, 9.888, 5.103], [3.995, 0.0, 1.021], [3.995, 1.412, 3.062], [5.993, 2.825, 3.062], [5.993, 4.238, 1.021], [3.995, 0.0, 5.103], [3.995, 1.412, 7.145], [5.993, 2.825, 7.145], [5.993, 4.238, 5.103], [3.995, 5.65, 1.021], [3.995, 7.062, 3.062], [5.993, 8.475, 3.062], [5.993, 9.888, 1.021], [3.995, 5.65, 5.103], [3.995, 7.062, 7.145], [5.993, 8.475, 7.145], [5.993, 9.888, 5.103]]}, "structure_after_relaxing": {"cell_A": [[7.99, 0.0, 0.0], [0.0, 11.3, 0.0], [0.0, 0.0, 8.162]], "symbols": ["In", "P", "In", "P", "In", "P", "In", "P", "In", "P", "In", "P", "Al", "P", "Al", "P", "In", "P", "In", "P", "Al", "P", "In", "P", "Al", "P", "In", "P", "Al", "P", "Al", "P"], "positions_A": [[0.0, -0.046, 0.989], [-0.0, 1.399, 3.061], [2.034, 2.884, 3.1], [2.106, 4.321, 1.015], [-0.0, -0.045, 5.134], [0.0, 1.457, 7.144], [2.036, 2.899, 7.107], [1.998, 4.436, 5.112], [-0.0, 5.721, 0.977], [0.0, 6.992, 3.166], [2.036, 8.441, 3.097], [1.998, 9.73, 0.919], [0.0, 5.718, 5.131], [0.0, 7.163, 7.021], [2.031, 8.427, 7.109], [2.107, 9.848, 5.208], [3.995, -0.043, 0.988], [3.995, 1.284, 3.171], [5.956, 2.884, 3.1], [5.884, 4.321, 1.015], [3.995, -0.048, 5.133], [3.995, 1.339, 7.028], [5.955, 2.899, 7.107], [5.992, 4.436, 5.112], [3.995, 5.705, 0.988], [3.995, 6.875, 3.058], [5.954, 8.441, 3.097], [5.992, 9.73, 0.919], [3.995, 5.712, 5.127], [3.995, 7.048, 7.137], [5.96, 8.427, 7.109], [5.883, 9.848, 5.208]]}}, "superlattice_before_relaxing": {"cell_A": [[7.99, 0.0, 0.0], [0.0, 11.3, 0.0], [0.0, 0.0, 32.304]], "symbols": ["Ge", "Ge", "Ge", "Ge", "Ge", "Ge", "Ge", "Ge", "Ge", "Ge", "Ge", "Ge", "Ge", "Ge", "Ge", "Ge", "Ge", "Ge", "Ge", "Ge", "Ge", "Ge", "Ge", "Ge", "Ge", "Ge", "Ge", "Ge", "Ge", "Ge", "Ge", "Ge", "Ge", "Ge", "Ge", "Ge", "Ge", "Ge", "Ge", "Ge", "Ge", "Ge", "Ge", "Ge", "Ge", "Ge", "Ge", "Ge", "Ge", "Ge", "Ge", "Ge", "Ge", "Ge", "Ge", "Ge", "Ge", "Ge", "Ge", "Ge", "Ge", "Ge", "Ge", "Ge", "In", "P", "In", "P", "In", "P", "In", "P", "In", "P", "In", "P", "Al", "P", "Al", "P", "In", "P", "In", "P", "Al", "P", "In", "P", "Al", "P", "In", "P", "Al", "P", "Al", "P", "In", "P", "In", "P", "In", "P", "In", "P", "In", "P", "In", "P", "Al", "P", "Al", "P", "In", "P", "In", "P", "Al", "P", "In", "P", "Al", "P", "In", "P", "Al", "P", "Al", "P"], "positions_A": [[7.99, 0.0, 0.999], [7.99, 1.412, 2.996], [1.998, 2.825, 2.996], [1.998, 4.238, 0.999], [7.99, 0.0, 4.994], [7.99, 1.412, 6.992], [1.998, 2.825, 6.992], [1.998, 4.238, 4.994], [7.99, 0.0, 8.989], [7.99, 1.412, 10.987], [1.998, 2.825, 10.987], [1.998, 4.238, 8.989], [7.99, 0.0, 12.984], [7.99, 1.412, 14.982], [1.998, 2.825, 14.982], [1.998, 4.238, 12.984], [7.99, 5.65, 0.999], [7.99, 7.062, 2.996], [1.998, 8.475, 2.996], [1.998, 9.888, 0.999], [7.99, 5.65, 4.994], [7.99, 7.062, 6.992], [1.998, 8.475, 6.992], [1.998, 9.888, 4.994], [7.99, 5.65, 8.989], [7.99, 7.062, 10.987], [1.998, 8.475, 10.987], [1.998, 9.888, 8.989], [7.99, 5.65, 12.984], [7.99, 7.062, 14.982], [1.998, 8.475, 14.982], [1.998, 9.888, 12.984], [3.995, 0.0, 0.999], [3.995, 1.412, 2.996], [5.993, 2.825, 2.996], [5.993, 4.238, 0.999], [3.995, 0.0, 4.994], [3.995, 1.412, 6.992], [5.993, 2.825, 6.992], [5.993, 4.238, 4.994], [3.995, 0.0, 8.989], [3.995, 1.412, 10.987], [5.993, 2.825, 10.987], [5.993, 4.238, 8.989], [3.995, 0.0, 12.984], [3.995, 1.412, 14.982], [5.993, 2.825, 14.982], [5.993, 4.238, 12.984], [3.995, 5.65, 0.999], [3.995, 7.062, 2.996], [5.993, 8.475, 2.996], [5.993, 9.888, 0.999], [3.995, 5.65, 4.994], [3.995, 7.062, 6.992], [5.993, 8.475, 6.992], [5.993, 9.888, 4.994], [3.995, 5.65, 8.989], [3.995, 7.062, 10.987], [5.993, 8.475, 10.987], [5.993, 9.888, 8.989], [3.995, 5.65, 12.984], [3.995, 7.062, 14.982], [5.993, 8.475, 14.982], [5.993, 9.888, 12.984], [0.0, 11.254, 16.97], [0.0, 1.399, 19.041], [2.034, 2.884, 19.08], [2.106, 4.321, 16.995], [0.0, 11.255, 21.115], [0.0, 1.457, 23.124], [2.036, 2.899, 23.088], [1.998, 4.436, 21.092], [7.99, 5.721, 16.958], [0.0, 6.992, 19.147], [2.036, 8.441, 19.078], [1.998, 9.73, 16.9], [0.0, 5.718, 21.111], [0.0, 7.163, 23.002], [2.031, 8.427, 23.089], [2.107, 9.848, 21.189], [3.995, 11.257, 16.969], [3.995, 1.284, 19.152], [5.956, 2.884, 19.08], [5.884, 4.321, 16.995], [3.995, 11.252, 21.114], [3.995, 1.339, 23.008], [5.955, 2.899, 23.088], [5.992, 4.436, 21.092], [3.995, 5.705, 16.969], [3.995, 6.875, 19.038], [5.954, 8.441, 19.078], [5.992, 9.73, 16.9], [3.995, 5.712, 21.108], [3.995, 7.048, 23.118], [5.96, 8.427, 23.089], [5.883, 9.848, 21.189], [0.0, 11.254, 25.131], [0.0, 1.399, 27.203], [2.034, 2.884, 27.242], [2.106, 4.321, 25.157], [0.0, 11.255, 29.276], [0.0, 1.457, 31.286], [2.036, 2.899, 31.249], [1.998, 4.436, 29.254], [7.99, 5.721, 25.12], [0.0, 6.992, 27.308], [2.036, 8.441, 27.239], [1.998, 9.73, 25.061], [0.0, 5.718, 29.273], [0.0, 7.163, 31.163], [2.031, 8.427, 31.251], [2.107, 9.848, 29.35], [3.995, 11.257, 25.13], [3.995, 1.284, 27.313], [5.956, 2.884, 27.242], [5.884, 4.321, 25.157], [3.995, 11.252, 29.275], [3.995, 1.339, 31.17], [5.955, 2.899, 31.249], [5.992, 4.436, 29.254], [3.995, 5.705, 25.13], [3.995, 6.875, 27.2], [5.954, 8.441, 27.239], [5.992, 9.73, 25.061], [3.995, 5.712, 29.27], [3.995, 7.048, 31.279], [5.96, 8.427, 31.251], [5.883, 9.848, 29.35]]}, "superlattice_after_relaxing": {"cell_A": [[7.99, 0.0, 0.0], [0.0, 11.3, 0.0], [0.0, 0.0, 32.304]], "symbols": ["Ge", "Ge", "Ge", "Ge", "Ge", "Ge", "Ge", "Ge", "Ge", "Ge", "Ge", "Ge", "Ge", "Ge", "Ge", "Ge", "Ge", "Ge", "Ge", "Ge", "Ge", "Ge", "Ge", "Ge", "Ge", "Ge", "Ge", "Ge", "Ge", "Ge", "Ge", "Ge", "Ge", "Ge", "Ge", "Ge", "Ge", "Ge", "Ge", "Ge", "Ge", "Ge", "Ge", "Ge", "Ge", "Ge", "Ge", "Ge", "Ge", "Ge", "Ge", "Ge", "Ge", "Ge", "Ge", "Ge", "Ge", "Ge", "Ge", "Ge", "Ge", "Ge", "Ge", "Ge", "In", "P", "In", "P", "In", "P", "In", "P", "In", "P", "In", "P", "Al", "P", "Al", "P", "In", "P", "In", "P", "Al", "P", "In", "P", "Al", "P", "In", "P", "Al", "P", "Al", "P", "In", "P", "In", "P", "In", "P", "In", "P", "In", "P", "In", "P", "Al", "P", "Al", "P", "In", "P", "In", "P", "Al", "P", "In", "P", "Al", "P", "In", "P", "Al", "P", "Al", "P"], "positions_A": [[7.99, 0.017, 1.001], [7.99, 1.545, 2.937], [1.997, 2.972, 2.997], [2.005, 4.391, 1.022], [7.99, 0.16, 4.961], [7.99, 1.566, 6.963], [2.0, 2.973, 6.998], [1.999, 4.368, 4.998], [7.99, 0.143, 8.95], [7.99, 1.547, 10.949], [1.995, 2.967, 10.986], [1.998, 4.388, 8.991], [7.99, 0.153, 12.956], [7.99, 1.565, 14.94], [2.016, 2.941, 14.926], [2.003, 4.41, 12.968], [7.99, 5.791, 0.973], [7.99, 7.231, 2.962], [1.995, 8.64, 2.992], [1.996, 9.895, 0.907], [7.99, 5.781, 4.942], [7.99, 7.205, 6.94], [1.999, 8.621, 6.975], [1.996, 10.046, 4.985], [7.99, 5.802, 8.947], [7.99, 7.215, 10.941], [1.995, 8.629, 10.989], [1.997, 10.031, 8.979], [7.99, 5.808, 12.932], [7.99, 7.179, 14.94], [2.024, 8.534, 14.953], [2.004, 10.039, 13.001], [3.995, 0.013, 0.957], [3.995, 1.548, 2.904], [5.993, 2.972, 2.997], [5.985, 4.391, 1.022], [3.995, 0.157, 4.934], [3.995, 1.56, 6.946], [5.991, 2.973, 6.998], [5.992, 4.368, 4.998], [3.995, 0.143, 8.942], [3.995, 1.557, 10.938], [5.995, 2.967, 10.986], [5.993, 4.388, 8.991], [3.995, 0.152, 12.934], [3.995, 1.528, 14.937], [5.975, 2.941, 14.926], [5.987, 4.41, 12.968], [3.995, 5.796, 0.99], [3.995, 7.243, 2.971], [5.996, 8.64, 2.992], [5.994, 9.895, 0.907], [3.995, 5.784, 4.949], [3.995, 7.202, 6.954], [5.992, 8.621, 6.975], [5.994, 10.046, 4.985], [3.995, 5.803, 8.969], [3.995, 7.222, 10.967], [5.995, 8.629, 10.989], [5.993, 10.031, 8.979], [3.995, 5.821, 12.969], [3.995, 7.086, 15.059], [5.966, 8.534, 14.953], [5.986, 10.039, 13.001], [-0.0, 11.255, 16.961], [-0.0, 1.266, 19.113], [2.032, 2.737, 19.087], [2.089, 4.14, 16.946], [-0.0, 11.091, 21.156], [0.0, 1.305, 23.155], [2.033, 2.75, 23.086], [1.997, 4.301, 21.096], [7.99, 5.595, 16.992], [-0.0, 6.838, 19.192], [2.036, 8.289, 19.074], [2.0, 9.72, 16.973], [-0.0, 5.581, 21.158], [-0.0, 7.015, 23.05], [2.03, 8.279, 23.107], [2.109, 9.685, 21.201], [3.995, 11.267, 17.011], [3.995, 1.16, 19.254], [5.958, 2.737, 19.087], [5.901, 4.14, 16.946], [3.995, 11.094, 21.174], [3.995, 1.19, 23.058], [5.957, 2.75, 23.086], [5.993, 4.301, 21.096], [3.995, 5.537, 17.017], [3.995, 6.71, 19.076], [5.954, 8.289, 19.074], [5.99, 9.72, 16.973], [3.995, 5.571, 21.151], [3.995, 6.905, 23.15], [5.961, 8.279, 23.107], [5.881, 9.685, 21.201], [0.0, 11.115, 25.172], [0.0, 1.266, 27.242], [2.035, 2.748, 27.248], [2.107, 4.172, 25.158], [-0.0, 11.113, 29.308], [0.0, 1.29, 31.348], [2.027, 2.784, 31.312], [1.998, 4.277, 29.27], [7.99, 5.568, 25.163], [-0.0, 6.84, 27.357], [2.036, 8.285, 27.226], [1.998, 9.592, 25.068], [-0.0, 5.557, 29.32], [-0.0, 7.024, 31.232], [2.014, 8.359, 31.249], [2.102, 9.708, 29.316], [3.995, 11.117, 25.182], [3.995, 1.15, 27.361], [5.955, 2.748, 27.248], [5.884, 4.172, 25.158], [3.995, 11.104, 29.313], [3.995, 1.199, 31.224], [5.964, 2.784, 31.312], [5.992, 4.277, 29.27], [3.995, 5.552, 25.147], [3.995, 6.721, 27.212], [5.955, 8.285, 27.226], [5.992, 9.592, 25.068], [3.995, 5.554, 29.277], [3.995, 6.994, 31.23], [5.976, 8.359, 31.249], [5.888, 9.708, 29.316]]}, "run_times": ["r²SCAN+rVV10 relaxation of a strained layer in VASP, 2 runs (4 to 32 atoms): 65 to 849 s each on 16 vCPUs (AMD EPYC, Intel Xeon).", "r²SCAN and HSE06 levels of a strained layer in VASP, 2 runs (4 to 32 atoms): 246 to 1,204 s each on 16 vCPUs (AMD EPYC, Intel Xeon).", "r²SCAN levels of a strained layer, without and with spin–orbit coupling, in VASP, 2 runs (4 to 32 atoms): 62 to 408 s each on 16 vCPUs (Intel Xeon).", "r²SCAN relaxation of the superlattice in VASP (128 atoms): 3,140 s on 60 vCPUs (AMD EPYC)."]}